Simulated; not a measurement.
{"formula": "Hf4FeGa3", "space_group": "Pmm2", "property": "orbital make-up of the electronic states", "method": {"name": "r²SCAN, with Löwdin's projections of the states", "program": "our DFT code", "known_error": "In our tests on 61 crystals, our DFT code and VASP agreed within 0.05 eV on a centre and 1 point on a share nine times in ten, but another choice of orbitals often changes a share by 10 to 60% of itself, and typically moves a centre by 0.1 eV, or by 0.3 for an early metal's d and 0.7 for a metal's p."}, "notes": ["Our DFT code projects the states on free atoms' orbitals, made orthogonal by Löwdin's method, and our own script averages over energy, so counts and shares are approximate.", "A shell's centre is the mean energy of the middle 80% of its filled states, over all its element's atoms, and its marks are the means around their 10% and 90% points. Its count includes its share of the bonds, so a formally empty shell has one too.", "Energies are from the Fermi level, and states are counted down to −12 eV, or −17 for Hf 5d, Ga 4s and Ga 4p. A shell may have gaps between its marks, so its centre is a mean and needn't be a level. Weight in a distant band can pull a mark far out, and the centre too.", "Densities of states are of both spins, and are converged to about 5%, except beside narrow peaks and in dips. Those at the Fermi level are averaged over about 0.1 eV, so beside a steep edge they take in its tail.", "The rest of the states lies in shells that aren't named, such as most elements' outer s, or in no orbital, as between the atoms. Most metals' empty p shells aren't projected on, so their neighbours' counts and shares take in part of that weight.", "These states are calculated without spin–orbit coupling, which would split Hf 5d.", "The remaining notes are on the crystal's structure and ground state.", "r²SCAN puts the magnetic metals Cr, Fe and Co too low in energy beside many of their compounds, so one that has been made can seem unstable, most of all where that element is among its competing phases.", "r²SCAN can give a metal moments that are too large, or that the real one lacks, and can choose the wrong order."], "values": {"filled_shells": {"Hf 5d": {"electrons_per_atom": 3.0, "centre_eV": -1.84, "lower_mark_eV": -5.4, "upper_mark_eV": -0.4}, "Fe 3d": {"electrons_per_atom": 6.8, "centre_eV": -2.01, "lower_mark_eV": -3.2, "upper_mark_eV": -0.6}, "Ga 4s": {"electrons_per_atom": 1.0, "centre_eV": -6.97, "lower_mark_eV": -9.3, "upper_mark_eV": -3.2}, "Ga 4p": {"electrons_per_atom": 2.5, "centre_eV": -2.73, "lower_mark_eV": -6.5, "upper_mark_eV": -0.7}}, "states_at_the_fermi_level_per_eV_per_atom": 0.61, "mean_states_per_eV_per_atom_in_ranges_from_the_fermi_level": {"−1.5 to 0 eV": 0.92, "−0.3 to 0 eV": 0.57, "0 to 0.3 eV": 0.61, "0 to 1.5 eV": 0.56}, "shares_at_the_fermi_level_percent": {"Hf 5d": 62, "Fe 3d": 18, "Ga 4p": 13, "Ga 4s": 1, "the rest": 6}, "states_at_the_fermi_level_per_eV_per_atom_of_its_element": {"Hf 5d": 0.76, "Fe 3d": 0.89, "Ga 4s": 0.008, "Ga 4p": 0.22}}, "structure": {"cell": {"a": 3.724, "b": 3.843, "c": 10.087}, "sites": [["Hf", "1a", 0, 0, 0], ["Hf", "1b", 0, 0.5, 0.3047], ["Hf", "1c", 0.5, 0, 0.5145], ["Hf", "1d", 0.5, 0.5, 0.7963], ["Fe", "1a", 0, 0, 0.7405], ["Ga", "1b", 0, 0.5, 0.579], ["Ga", "1c", 0.5, 0, 0.2351], ["Ga", "1d", 0.5, 0.5, 0.0778]], "relaxed_in": "r²SCAN", "starting_structure": "a calculated one from the Alexandria database"}, "ground_state": {"method": "r²SCAN", "program": "our DFT code", "energy_above_hull_meV_per_atom": 92, "magnetic_order": "antiferromagnetic"}, "notes_on_the_results": {"notes": ["Within 1.5 eV of the Fermi level the density of states, per eV and atom and averaged over about 0.1 eV, is highest (1.19) at −0.85 eV. It stays above half of that from −2.98 to −0.23 eV, which reaches beyond those 1.5 eV. Within 1.5 eV of the Fermi level it is lowest (0.45) at +1.20 eV."]}, "run_times": {"this_property": ["Our DFT code, r²SCAN single point with density of states (16 atoms, 200 k-points, 1,134-point k-mesh for the density of states, spin-polarised): 11 min on 16 vCPUs (Intel Xeon)."]}}